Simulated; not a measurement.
{"reaction": "AlMe2(NiPr2) → AlMe2 + NiPr2", "what": "Loss of NiPr2 from (diisopropylamido)dimethylaluminium as a radical, in the gas", "ligands": {"Me": "methyl", "NiPr2": "diisopropylamido"}, "about": "Each species is calculated as one uncharged molecule in vacuum, in its lowest form found, whatever its form in a real solid, liquid or vapour. Molecules are chosen to fill series, and some have never been made.", "series": ["Loss of NiPr2 from MMe2(NiPr2) as a radical, in the gas", "Loss of X from AlMe2X as a radical, in the gas", "Loss of NiPr2 from Al(NiPr2)Z2 as a radical, in the gas"], "method": {"program": "The DFT code, in Gaussian basis sets, with all electrons and scalar relativity (X2C).", "structures": "Shapes, conformers and spins were searched with the learned potential OrbMol-v2. The lowest few of each spin were then relaxed in PBE0-D3(BJ), which also gave the harmonic vibrations. That used x2c-TZVPPall on C and H, and the energies' basis on other atoms.", "energies": "Single points on those structures, each with a search for lower electronic states, in x2c-TZVPPall (quadruple zeta from K on) with added diffuse functions, and with no counterpoise correction. Open shells are unrestricted, and so is a singlet where that lowers it. Each species has the spin that is lowest in ωB97M-V, which is the main method. ωB97M(2) is a double hybrid.", "CCSD(T)": "On restricted Hartree–Fock orbitals, in x2c-TZVPPall, plus MP2's change on going to x2c-QZVPPall with added diffuse functions. Hf to Hg instead have cc-pwCVTZ-PP and cc-pwCVQZ-PP, with core potentials. The valence is correlated, with any shells just under it, and the rest is frozen. It isn't extrapolated to a complete basis.", "thermal_terms": "An ideal gas at 1 bar, of rigid rotors with PBE0-D3(BJ)'s unscaled harmonic vibrations. The entropy of modes under about 100 cm⁻¹ is damped by Grimme's formula. Only one conformer counts, so entropies and free energies of floppy molecules are rough. All the methods share these terms, and the spin–orbit shift.", "charges_and_bond_orders": "Intrinsic charges and spin populations come from the DFT code's own form of intrinsic atomic orbitals, and bond orders are Wiberg–Mayer indices in similar orbitals.", "spin_orbit_coupling": "Only degenerate radicals' first-order lowering is counted, from their PBE0 orbitals, or for a free atom from the DFT code's built-in PBE atom."}, "check_against_measurements": "This reaction counts as unchecked, as the check had too few cases like it. On 36 measured main-group bond enthalpies (nearly all to H, halogens or alkyls, and none of them to Ga or In), ωB97M-V is off by a mean of 10 kJ/mol (3.1%), and passes the marks that were set beforehand.", "check_of_the_search": "Of 139 random reactions that were searched again, with 2.5 times the effort and other random starts, 0 of 263 species and 2 of 32 saddles came out over 4 kJ/mol lower. The largest fall in a barrier was 41 kJ/mol (13%). The reaction enthalpies moved by a mean of 0.1 kJ/mol (0.04%). That leaves out 1 whose repeat hadn't ended.", "products_less_reactants": {"enthalpy_at_298_K_kJ_per_mol": {"ωB97M-V": 396.9, "PBE0-D3(BJ)": 366.1, "r²SCAN-D4": 357.0, "ωB97M(2)": 394.4, "CCSD(T)": 392.7}, "agreement": "The 5 values agree on its sign. They span 40 kJ/mol, or 10% of ωB97M-V's.", "its_parts_kJ_per_mol": {"ωB97M-V electronic energy": 409.4, "spin–orbit shift": 0.0, "PBE0-D3(BJ) zero-point energy": -14.8, "heating to 298 K": 2.3}, "PBE0-D3(BJ)_entropy_at_298_K_J_per_mol_K": 200, "ωB97M-V_Gibbs_energy_at_1_bar_kJ_per_mol": {"298 K": 337, "500 K": 296, "700 K": 257}, "D3(BJ)_dispersion's_part_of_PBE0's_value_kJ_per_mol": 19.9}, "the_broken_bond_in_PBE0-D3(BJ)": {"ligand": "NiPr2", "distances_Å": {"Al–N": 1.788}, "bond_order": 0.94, "relaxed_force_constant_N_per_m": 357, "ligand's_intrinsic_charge_e": -0.34, "ligand's_Bader_charge_e": -0.8, "electronic_energy_to_part_the_unrelaxed_fragments_kJ_per_mol": 397, "their_relaxation_afterwards_kJ_per_mol": {"the rest": -2, "the ligand": -18}}, "ceilings_on_the_rate": {"method": "A rough ceiling, as no path was searched: the equilibrium constant, times the rate at which the two products would rejoin if every collision of hard spheres 5 Å across did so, and at most kT/h. A barrier to rejoining, a change of spin or the need to line up makes the real rate lower, perhaps by powers of ten. It's the forward rate alone, in the high-pressure limit, so a small molecule at a reactor's pressure can be far slower, and a surface far faster. The rates aren't checked against measurements, and an error of 10 kJ/mol changes one 8-fold at 300 °C. The methods share their entropies, whose error can be tenfold too, and isn't in the spread.", "200 °C": {"log10_of_the_rate_per_s": {"ωB97M-V": -23.5, "PBE0-D3(BJ)": -20.1, "r²SCAN-D4": -19.1, "ωB97M(2)": -23.3, "CCSD(T)": -23.1}, "spread_across_methods_in_powers_of_ten": 4.4, "in_ωB97M-V": {"set_by": "the products' parting", "ΔH_kJ_per_mol": 396, "log10_of_the_prefactor_of_exp(−ΔH/RT)_per_s": 20.1}}, "300 °C": {"log10_of_the_rate_per_s": {"ωB97M-V": -15.9, "PBE0-D3(BJ)": -13.1, "r²SCAN-D4": -12.3, "ωB97M(2)": -15.7, "CCSD(T)": -15.5}, "spread_across_methods_in_powers_of_ten": 3.6, "in_ωB97M-V": {"set_by": "the products' parting", "ΔH_kJ_per_mol": 395, "log10_of_the_prefactor_of_exp(−ΔH/RT)_per_s": 20.0}}, "400 °C": {"log10_of_the_rate_per_s": {"ωB97M-V": -10.6, "PBE0-D3(BJ)": -8.2, "r²SCAN-D4": -7.5, "ωB97M(2)": -10.4, "CCSD(T)": -10.3}, "spread_across_methods_in_powers_of_ten": 3.1, "in_ωB97M-V": {"set_by": "the products' parting", "ΔH_kJ_per_mol": 393, "log10_of_the_prefactor_of_exp(−ΔH/RT)_per_s": 19.9}}}, "species": [{"species": "AlMe2(NiPr2)", "name": "(diisopropylamido)dimethylaluminium", "formula": "C8H20AlN", "spin": "singlet", "starts_relaxed": {"by the learned potential": 32, "by DFT, until clearly higher": 2}, "in_PBE0-D3(BJ)": {"bonds_to_the_centre": [{"ligand": "Me", "count": 2, "distances_Å": {"Al–C": 1.959}, "bond_order": 0.83, "relaxed_force_constant_N_per_m": 226, "ligand's_intrinsic_charge_e": -0.38}, {"ligand": "NiPr2", "count": 1, "distances_Å": {"Al–N": 1.788}, "bond_order": 0.94, "relaxed_force_constant_N_per_m": 357, "ligand's_intrinsic_charge_e": -0.34}], "angles_degrees": {"C–Al–C": [121], "C–Al–N": [117, 122]}, "centre's_charge_e": {"intrinsic": 1.11, "Bader": 2.33}, "dipole_moment_D": 0.52, "highest_filled_level_eV": -6.08, "orbital_gap_eV": 5.72, "zero_point_energy_kJ_per_mol": 699.9, "entropy_at_298_K_J_per_mol_K": 502, "strongest_harmonic_infrared_bands_[cm⁻¹,km/mol]": [[707, 99], [740, 120], [1218, 185], [3044, 113], [3123, 166]], "atoms_Å": "Al 0.000 0.000 0.000; C -1.191 -0.956 1.227; H -2.011 -1.452 0.700; H -1.637 -0.275 1.956; H -0.664 -1.734 1.788; C 0.247 1.936 0.152; H 0.108 2.263 1.186; H 1.223 2.293 -0.182; H -0.505 2.463 -0.445; C 1.095 0.639 -3.124; C 1.733 -0.454 -2.276; C 3.045 0.022 -1.662; N 0.810 -0.968 -1.267; C 0.547 -2.404 -1.334; C -0.179 -2.809 -2.614; C 1.799 -3.250 -1.121; H 0.181 0.274 -3.594; H 1.776 0.977 -3.909; H 0.838 1.507 -2.512; H 1.979 -1.276 -2.955; H 3.516 -0.780 -1.093; H 3.745 0.357 -2.432; H 2.871 0.860 -0.983; H -0.130 -2.630 -0.504; H -1.106 -2.243 -2.722; H 0.433 -2.626 -3.500; H -0.424 -3.873 -2.599; H 1.547 -4.313 -1.107; H 2.277 -2.996 -0.174; H 2.529 -3.098 -1.920"}}, {"species": "AlMe2", "name": "dimethylaluminium", "formula": "C2H6Al", "spin": "doublet", "⟨S²⟩_in_ωB97M-V": 0.751, "starts_relaxed": {"by the learned potential": 16, "by DFT, until clearly higher": 1}, "in_PBE0-D3(BJ)": {"bonds_to_the_centre": [{"ligand": "Me", "count": 2, "distances_Å": {"Al–C": 1.969}, "bond_order": 0.87, "relaxed_force_constant_N_per_m": 207, "ligand's_intrinsic_charge_e": -0.38}], "angles_degrees": {"C–Al–C": [118]}, "centre's_charge_e": {"intrinsic": 0.76, "Bader": 1.49}, "centre's_intrinsic_spin_population": 0.82, "dipole_moment_D": 0.43, "highest_filled_level_eV": -4.98, "orbital_gap_eV": 3.22, "zero_point_energy_kJ_per_mol": 182.5, "entropy_at_298_K_J_per_mol_K": 312, "strongest_harmonic_infrared_bands_[cm⁻¹,km/mol]": [[672, 60], [738, 74], [1185, 15], [3021, 20], [3096, 20]], "atoms_Å": "Al 0.000 0.000 0.000; C 1.318 0.238 1.444; H 0.907 0.658 2.362; H 1.767 -0.732 1.685; H 2.128 0.891 1.100; C 0.656 -0.666 -1.733; H 1.182 -1.616 -1.586; H -0.125 -0.820 -2.479; H 1.383 0.043 -2.143"}}, {"species": "NiPr2", "name": "diisopropylaminyl radical", "formula": "C6H14N", "smiles": "CC(C)[N]C(C)C", "spin": "doublet", "⟨S²⟩_in_ωB97M-V": 0.754}], "run_times": ["search over shapes, conformers and spins, with the learned potential OrbMol-v2, 3 runs (9 to 30 atoms): 30 to 383 s each on 4 vCPUs (AMD EPYC).", "PBE0-D3(BJ) relaxations and vibrations, in the DFT code (30 atoms): 188 s on 16 vCPUs (AMD EPYC).", "single points in four functionals, with PBE0's charges and bond orders, in the DFT code (30 atoms): 133 s on 16 vCPUs (AMD EPYC).", "PBE0-D3(BJ) relaxations and vibrations, in the DFT code (9 atoms): 30 s on 4 vCPUs (AMD EPYC).", "single points in four functionals, with PBE0's charges and bond orders, in the DFT code (9 atoms): 47 s on 4 vCPUs (AMD EPYC).", "PBE0-D3(BJ) relaxations and vibrations, in the DFT code (21 atoms): 71 s on 8 vCPUs (AMD EPYC).", "single points in four functionals, with PBE0's charges and bond orders, in the DFT code (21 atoms): 65 s on 8 vCPUs (AMD EPYC).", "CCSD(T) in a triple-zeta basis, and MP2 in a quadruple-zeta one, in the DFT code (30 atoms): 37 s on one H200.", "CCSD(T) in a triple-zeta basis, and MP2 in a quadruple-zeta one, in the DFT code (9 atoms): 18 s on 8 vCPUs (AMD EPYC).", "CCSD(T) in a triple-zeta basis, and MP2 in a quadruple-zeta one, in the DFT code, in which at least one calculation stopped for want of memory (21 atoms): 104 s on 16 vCPUs (AMD EPYC).", "CCSD(T) in a triple-zeta basis, and MP2 in a quadruple-zeta one, in the DFT code (21 atoms): 586 s on 32 vCPUs (AMD EPYC).", "PBE0-D3(BJ) single points of the two unrelaxed fragments, in the DFT code (21 atoms): 11 s on 8 vCPUs (AMD EPYC)."]}